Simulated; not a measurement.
{"formula": "Sc2InAl", "space_group": "P4/mmm", "property": "altermagnetism and spin splitting", "method": {"name": "r²SCAN", "program": "dft", "known_error": "Its classing of a given order agreed with a second analysis for all 137 antiferromagnets in our tests, so it is as sure as the calculated order and structure."}, "notes": ["The remaining notes are on the crystal's structure and ground state.", "r²SCAN can give a metal moments that are too large, or that the real one lacks, and can choose the wrong order."], "structure": {"cell": {"a": 3.121, "c": 8.545}, "sites": [["Sc", "2g", 0, 0, 0.2632], ["In", "1c", 0.5, 0.5, 0], ["Al", "1d", 0.5, 0.5, 0.5]], "relaxed_in": "r²SCAN", "starting_structure": "a calculated one from the Alexandria database"}, "values": {"is_altermagnet": false, "largest_spin_moment_within_a_sphere_μB": 0.3}, "ground_state": {"method": "r²SCAN", "program": "dft", "energy_above_hull_meV_per_atom": 9, "magnetic_order": "antiferromagnetic"}, "notes_on_the_results": {"notes": ["In the calculated order, spins are parallel out to 3.12 Å, and opposed in all of the Sc–Sc pairs at 4.05 Å and in none at 4.41 Å. The real crystal's pattern can be another.", "It isn't an altermagnet, since an inversion takes one spin's atoms to the other's, which makes the two spins' bands the same at every k-point. None of the orders that were searched is one."]}}